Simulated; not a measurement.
{"material": "amorphous Sb₂₀Te₄₃Se₃₇", "family": "infrared chalcogenide glasses", "design": {"base": "Te", "second": "Sb", "second_percent": 20, "third": "Se", "third_percent": 37, "fourth": null, "fourth_percent": 0}, "nominal_atomic_percent": {"Sb": 20.0, "Se": 37.0, "Te": 43.0}, "method": "One cell of this glass, which learned potentials quenched from the melt and DFT then relaxed. One cell's values scatter about the glass's. The melts were cooled under a load, which was chosen to bring six trial glasses near their measured densities. So fast a quench leaves more disorder than a real glass has, and the composition may really crystallise or unmix. VASP then calculated the cells in r²SCAN+rVV10 at one k-point, without spin. A cell counts as relaxed if no force is over 0.15 eV/Å. A learned potential proposes how the ions follow a strain or a field, and directions in which it slides are pinned. That can leave one cell's modulus a fifth too high. The moduli are Voigt's averages, an upper bound. Neighbours are counted within 0.4 Å of the sum of their covalent radii but not across four-membered rings, and their means are over the atoms. The mean bond length averages each kind of bond's median. The formation energy is from the elements' crystals and molecules, whose runs had their own cutoff and k-meshes, with no correction. The electrons' responses are plain r²SCAN's. The spectrum is of independent electrons on a finer mesh, with the empty bands raised by HSE06's shift. Tauc's line is fitted where α is 100,000 to 400,000 per cm. The index is at 1550 nm, from that spectrum alone. The index leaves out the defects' absorption, below the Tauc gap or under 0.25 eV in r²SCAN. A nearly gapless cell's index can be a fifth from the others'.", "check_against_measurements": {"summary": "Against measurements on chalcogenide films and glasses, this method's mean error, and its root-mean-square error in a change, were: density 3% low and 4% (32 cases, and 1 with no value); Young's modulus 14% low and 20% (32 cases); index 7% high and 11% (18 cases); dielectric constant κ 4% high and 24% (8 cases, and 2 with no value); Tauc gap 22% low and 29% (27 cases). Over amorphous materials of all sorts, they were 1% high and 2% for 50 bond lengths, and 1% high and 13% for 53 coordination numbers. Between like materials the Tauc gap did no better than predicting no change. There were too few cases to judge dielectric constant κ. No formation energy or thermal conductivity was compared.", "properties": {"density": {"bar": "met", "least_change_taken_as_resolved": "10%"}, "Young's modulus": {"bar": "missed, with an error in a change of 20%, against a bar of 13% and 44% for predicting no change", "least_change_taken_as_resolved": "22%"}, "refractive index": {"bar": "missed, with an error in a change of 11%, against a bar of 3.5% and 22% for predicting no change", "least_change_taken_as_resolved": "13%"}, "mean bond length": {"bar": "missed, with an error in a change of 2.7% among films, against a bar of 2% and 22% for predicting no change", "least_change_taken_as_resolved": "4%"}, "mean coordination number": {"bar": "missed, with an error in a change of 13% (15% among films), against a bar of 10% and 69% for predicting no change", "least_change_taken_as_resolved": "17%"}}, "failed": {"Tauc gap, between like materials": "an error in a change of 29%, against a bar of 9% and 24% for predicting no change"}}, "atoms_in_the_cell": {"Sb": 20, "Se": 37, "Te": 43}, "density_g_per_cm3": 5.488, "youngs_modulus_gpa": 21.536, "mean_coordination": 2.34, "mean_bond_length_angstrom": 2.706, "formation_energy_ev_per_atom": -0.014, "bulk_modulus_gpa": 17.97, "shear_modulus_gpa": 8.281, "failures": [], "structure_from_the_learned_potential": {"cubic_cell_side_angstrom": 14.763, "positions_angstrom": {"Sb": [[2.976, 2.317, 6.821], [13.716, 0.454, 7.145], [9.295, 2.099, 10.684], [9.625, 2.856, 3.273], [11.664, 5.252, 0.47], [13.948, 8.177, 0.529], [0.678, 5.132, 14.155], [13.057, 9.922, 5.415], [14.503, 4.101, 8.37], [10.648, 2.865, 7.29], [11.092, 6.669, 8.808], [10.981, 6.889, 4.36], [2.732, 8.158, 4.103], [5.028, 1.305, 10.103], [11.469, 10.912, 14.307], [3.758, 12.72, 14.662], [3.051, 4.847, 10.544], [4.264, 12.794, 6.644], [4.16, 8.847, 0.394], [2.899, 2.293, 14.114]], "Se": [[11.766, 13.509, 14.46], [1.231, 12.06, 4.095], [12.623, 5.359, 6.943], [6.112, 13.601, 8.229], [13.67, 12.41, 4.964], [4.959, 3.462, 11.684], [2.632, 10.476, 13.764], [14.014, 10.666, 14.736], [12.212, 2.075, 0.597], [9.39, 0.762, 8.392], [1.864, 5.771, 4.785], [6.232, 2.416, 8.009], [1.018, 3.845, 11.941], [0.457, 2.854, 6.082], [9.002, 7.799, 6.006], [5.75, 7.126, 2.699], [6.255, 12.17, 0.087], [3.12, 4.726, 0.28], [9.265, 4.909, 8.917], [13.187, 2.015, 9.191], [8.731, 14.55, 3.198], [0.304, 9.144, 3.792], [7.333, 8.174, 9.405], [2.212, 7.609, 1.543], [12.14, 10.461, 11.817], [2.361, 2.474, 9.339], [6.851, 2.974, 3.156], [10.476, 4.302, 12.465], [0.74, 7.546, 13.194], [2.317, 14.562, 7.171], [3.691, 10.844, 2.462], [5.751, 10.228, 5.276], [0.925, 2.228, 1.119], [11.717, 0.986, 5.565], [4.516, 0.995, 0.997], [8.886, 3.815, 5.659], [11.631, 7.646, 14.185]], "Te": [[0.063, 7.545, 10.167], [4.446, 7.175, 12.513], [5.807, 5.919, 5.63], [8.291, 10.278, 5.811], [6.565, 2.55, 0.689], [9.927, 12.209, 2.989], [7.601, 8.805, 2.325], [4.19, 8.145, 8.599], [12.681, 3.126, 3.686], [5.151, 14.355, 4.456], [1.28, 0.233, 12.205], [10.857, 12.358, 5.985], [7.033, 5.904, 14.395], [3.512, 9.375, 11.104], [8.538, 12.976, 11.708], [13.533, 5.618, 2.684], [11.21, 0.277, 11.668], [7.717, 14.111, 5.563], [11.824, 13.246, 8.548], [0.948, 11.889, 9.788], [0.05, 7.457, 7.283], [0.622, 14.471, 1.356], [5.478, 4.873, 8.218], [8.153, 5.254, 11.858], [12.451, 13.362, 2.187], [6.201, 11.289, 11.6], [2.181, 9.379, 7.208], [13.44, 10.923, 8.615], [9.605, 1.825, 0.337], [4.012, 4.611, 3.987], [9.195, 8.092, 11.205], [3.679, 13.544, 11.879], [11.554, 9.311, 3.001], [9.999, 10.746, 10.351], [12.855, 2.165, 12.826], [7.164, 0.792, 12.142], [9.434, 5.66, 2.287], [12.79, 5.706, 10.877], [7.842, 8.646, 14.297], [1.565, 14.586, 4.031], [6.967, 10.762, 8.943], [6.1, 11.465, 2.811], [14.319, 12.849, 11.992]]}}, "structure_relaxed_by_dft": {"cubic_cell_side_angstrom": 14.86, "positions_angstrom": {"Sb": [[3.073, 1.835, 6.766], [14.032, 0.636, 7.13], [9.316, 2.364, 10.817], [9.576, 2.912, 3.214], [11.573, 5.101, 0.459], [13.957, 8.101, 0.649], [0.759, 4.995, 14.442], [12.903, 10.011, 5.459], [14.821, 4.35, 8.262], [10.834, 3.011, 7.344], [11.465, 6.738, 8.66], [11.015, 6.847, 4.405], [2.479, 8.342, 4.366], [5.098, 1.575, 10.115], [11.411, 10.676, 14.217], [3.727, 12.871, 14.666], [3.096, 5.107, 10.83], [4.264, 12.667, 6.606], [3.982, 9.147, 0.725], [3.021, 2.203, 14.195]], "Se": [[11.359, 13.268, 14.448], [0.998, 11.905, 3.983], [12.909, 5.407, 6.753], [5.951, 13.712, 8.198], [13.502, 12.483, 4.889], [4.937, 3.519, 11.912], [2.527, 10.619, 13.944], [13.965, 10.563, 14.7], [12.281, 1.495, 0.66], [9.533, 0.961, 8.478], [1.819, 5.935, 5.179], [6.553, 2.853, 8.328], [1.096, 3.892, 12.105], [0.692, 2.701, 5.968], [9.007, 7.643, 6.082], [5.684, 7.157, 2.641], [6.233, 12.108, 14.802], [3.179, 4.607, 0.424], [9.619, 4.954, 8.88], [13.518, 2.263, 9.129], [8.52, 0.067, 3.33], [14.8, 8.939, 3.973], [7.385, 8.282, 9.525], [2.099, 7.707, 1.812], [12.227, 10.392, 11.745], [2.633, 2.262, 9.28], [6.897, 3.035, 3.016], [10.328, 4.449, 12.631], [0.939, 7.482, 13.641], [2.157, 14.227, 6.948], [3.765, 11.046, 2.62], [6.133, 10.246, 5.179], [1.128, 1.975, 1.207], [11.969, 1.071, 5.47], [4.828, 0.937, 0.81], [9.068, 3.912, 5.628], [11.974, 7.273, 14.002]], "Te": [[0.388, 7.692, 10.762], [4.46, 7.114, 12.447], [5.855, 6.01, 5.654], [8.485, 10.152, 6.056], [6.774, 2.627, 0.502], [9.678, 12.596, 3.189], [7.513, 8.855, 2.363], [4.241, 8.358, 8.431], [12.848, 2.813, 3.494], [5.105, 14.266, 4.391], [1.159, 0.21, 12.295], [10.872, 12.956, 6.155], [7.007, 6.015, 14.521], [3.501, 9.293, 11.022], [8.642, 13.18, 11.733], [13.526, 5.521, 2.708], [11.477, 0.633, 11.588], [7.554, 14.453, 5.78], [12.046, 13.573, 8.702], [0.848, 11.902, 10.095], [0.137, 7.942, 7.833], [0.576, 14.334, 1.152], [5.334, 5.136, 8.241], [8.086, 5.493, 11.976], [12.201, 13.116, 2.068], [6.401, 11.478, 11.716], [2.108, 9.804, 7.379], [13.573, 11.164, 8.521], [9.703, 1.555, 0.35], [3.864, 4.727, 4.248], [9.424, 8.264, 11.16], [3.587, 13.664, 11.896], [11.399, 9.344, 3.089], [10.128, 10.88, 10.196], [12.969, 2.293, 13.153], [7.413, 0.832, 12.427], [9.426, 5.809, 2.282], [13.287, 5.646, 10.635], [7.929, 8.691, 14.446], [1.545, 14.367, 3.797], [7.148, 10.808, 9.019], [6.316, 11.617, 2.651], [14.159, 12.968, 12.137]]}}, "run_times": ["melt and quench on a learned NEP in LAMMPS, and an anneal on PET-MAD-S 1.6, 6 runs (100 atoms): 1,165 to 1,228 s each on 4 vCPUs (AMD EPYC).", "r²SCAN+rVV10 relaxation in VASP, 6 runs (100 atoms): 920 to 3,377 s each on 16 vCPUs (AMD EPYC).", "r²SCAN response to a field in VASP (100 atoms): 6,304 s on 16 vCPUs (AMD EPYC).", "r²SCAN+rVV10 elastic constants in VASP, 6 runs (100 atoms): 857 to 2,534 s each on 16 vCPUs (AMD EPYC).", "HSE06 levels in VASP, 4 runs (100 atoms): 189 to 239 s each on 16 vCPUs (AMD EPYC, Intel Xeon).", "r²SCAN optical spectrum in VASP, 4 runs (100 atoms): 551 to 1,026 s each on 16 vCPUs (AMD EPYC).", "r²SCAN response to a field in VASP, with no result, 3 runs: 135 to 8,596 s each on 16 vCPUs (AMD EPYC)."]}